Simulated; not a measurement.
{"formula": "Zn2CrO4", "space_group": "Imma", "property": "phonon spectrum", "method": {"name": "harmonic phonons by finite displacements in r²SCAN+U", "program": "Our DFT code for the forces and phonopy 4.13 for the interpolation, with our own scripts for the force constants and sums", "known_error": "In our tests of r²SCAN, 11 of 136 crystals with a measured structure had an imaginary mode, and in 7 crystals whose lowest mode was at 20i to 73i cm⁻¹, VASP's lay within 9 cm⁻¹ of it."}, "notes": ["The force constants are from frozen waves at 5 distinct wavevectors, on a superlattice that is at least 11 Å across.", "The electrons are smeared by 0.15 eV, which weakens any anomaly that comes from the Fermi surface.", "The zone's boundary is listed only where a wave doubles the cell.", "r²SCAN can invent an imaginary mode in a magnetic metal: in our test it gave a stable ferromagnet (hcp Co) a large one, in two programs.", "The k-points can move a metal's low modes far: in our tests a denser mesh raised one by half in one metal, and made a large imaginary one real in another.", "The dispersion's lines are in the reciprocal axes of the conventional cell, and run from Γ up to the wave that doubles the primitive cell. A point with * is interpolated, which is least sure for the lowest branches, and can make a real mode imaginary.", "A negative frequency is an imaginary one.", "Wavevectors q are in the reciprocal axes of the conventional cell.", "The remaining notes are on the crystal's structure and ground state.", "r²SCAN+U can choose the wrong magnetic order, or give one to a crystal that really has none."], "caution": "Some of these results are doubtful; see the notes after them.", "values": {"has_imaginary_modes": null, "most_imaginary_frequency_cm-1": null, "most_imaginary_at": null, "highest_frequency_cm-1": null, "optical_frequencies_at_gamma_cm-1": null, "frequencies_at_zone_boundary_cm-1": null, "dispersion_cm-1": null, "density_of_states": null, "mean_frequency_cm-1": null, "zero_point_energy_meV_per_atom": null, "vibrational_entropy_J_per_K_mol_atoms": null, "isochoric_heat_capacity_J_per_K_mol_atoms": null}, "structure": {"cell": {"a": 5.827, "b": 5.881, "c": 8.493}, "sites": [["Zn", "4c", 0.25, 0.25, 0.25], ["Zn", "4e", 0, 0.25, 0.6356], ["Cr", "4a", 0, 0, 0], ["O", "8h", 0, 0.0121, 0.223], ["O", "8i", 0.2236, 0.25, 0.999]], "relaxed_in": "r²SCAN+U (U = 1 eV on Cr)", "starting_structure": "a calculated one from the Alexandria database"}, "ground_state": {"method": "r²SCAN+U", "program": "our DFT code", "energy_above_hull_meV_per_atom": 64, "magnetic_order": "ferromagnetic"}, "notes_on_the_results": {"notes": ["The imaginary modes weren't calculated again with more k-points, although too few can make one where the bands are steep.", "There are imaginary modes at 5 of the 5 wavevectors that were calculated. The lowest calculated mode is 1078i cm⁻¹ at the zone-boundary point q = (0, 0, 1). It has 95% of its kinetic energy on O, and moves the atoms mostly along a. O moves furthest. So the crystal, as calculated, would distort at 0 K. But the noise in the force constants is put at 2.11 eV/Å², far above the usual. With a Hubbard U that can mean that the slightest shifts rearrange the electrons, so that the forces aren't proportional to them. The size of that frequency then means little.", "The sums over the modes don't count as values, since they need every mode to be real. With every imaginary mode, which is 5.3% of all, taken as a real one of the same size, the sums over the zone give a mean frequency of 350 cm⁻¹, a zero-point energy of 65.0 meV per atom, and at 298 K an entropy of 18.9 and a heat capacity of 19.3 J/(K·mol of atoms).", "With a Hubbard U, so large an imaginary mode, beside unusually noisy force constants, probably means that the electrons' calculated state is itself unstable, or nearly so, to an order of charges or orbitals that its cell or symmetry leaves out. It then doesn't show that the real crystal distorts. So none of its frequencies counts as a value.", "It's calculated as a metal, without LO–TO splitting, so if the real crystal has a gap, the top of each band of modes may be too low.", "The forces are those of its calculated ferromagnetic order at 0 K.", "The remaining notes are on the crystal's structure and ground state.", "The crystal comes out as a metal with its U, which suits insulators: a U favours moments, and an order of charges or orbitals that would open a gap can be missed."]}, "run_times": {"this_property": ["Our DFT code, r²SCAN+U single point, 65 runs (spin-polarised): from 17 s (14 atoms, 384 k-points) to 3.4 min (28 atoms, 192 k-points) on 16 vCPUs (AMD EPYC), summing to 2.4 h.", "phonopy, phonon spectrum and thermal properties from given force constants (14 atoms): 2 s on 4 vCPUs (AMD EPYC).", "phonopy, phonon density of states from given force constants (14 atoms): 2 s on 4 vCPUs (AMD EPYC).", "phonopy, phonon dispersion from given force constants (14 atoms): 1 s on 4 vCPUs (AMD EPYC).", "Together these used 39 vCPU-hours."]}}